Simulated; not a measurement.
{"material": "I4/mcm Mo₅Si₃(100) on I4₁/amd MoB(001)", "family": "joints between two conductors", "design": {"substrate": "MoB", "film": "Mo5Si3", "fit": 1}, "method": "One abrupt interface between two stoichiometric slabs in vacuum, at 0 K, with the film strained to the substrate. Indices are on the axes of each space group's standard setting. Each crystal was relaxed beforehand in r²SCAN+rVV10 in VASP. The learned potential PET-MAD ranked its faces and endings, and with D3 chose the arrangement, and but for magnetic metals and some other magnets set the film's thinning and inner displacements and each slab's far face, which DFT holds as they are. r²SCAN+rVV10 in our DFT code (PAW, 480 eV, dipole correction) relaxed up to 6 Å on each side of the interface, and the same atoms of each slab alone, for up to three pairs of endings. The values are those of the pair with the highest work of separation less the cost of its two cuts, which is the potential's less what the bare slabs gain in DFT.", "check_against_measurements": {"summary": "The works were compared with published values for 30 pairs. The 6 pairs of solid elements, whose values rest on estimated surface energies, were 0.27 J/m² off (root mean square), but the 24 of a metal on a carbide, nitride or boride, mostly measured as liquid drops and then raised by 28% (the median by which the solid metals' calculated surface energies exceed their liquids' measured surface tensions), were 1.3 J/m² too high on average, and their differences hardly beat predicting none (1.15 against 1.26 J/m²). The work functions of 41 faces, nearly all of elements, were 0.31 eV off, and 0.11 eV too low on average. Works between other compounds, and the distance, are unchecked. About a fifth of the library was added after this comparison: most of its magnets, ordered alloys and semimetals, every crystal of over 24 atoms, and those with Pr, Nd or a noble gas.", "properties": {"work of separation": {"bar": "missed, with an error in a change of 1.18 J/m², against a bar of 0.45 and 1.44 for predicting no change", "least_change_taken_as_resolved": "1.45 J/m²"}, "contact potential": {"bar": "missed, with an error in a change of 0.41 eV, against a bar of 0.30 and 0.82 for predicting no change", "least_change_taken_as_resolved": "0.45 eV"}}}, "warnings": ["Nothing tests how far the two crystals would react in time, or whether this interface could be grown. Other faces, endings or oxygen contents can give very different values."], "substrate": {"formula": "MoB", "space_group": "I4_1/amd", "lattice_lengths_A": [3.115, 3.115, 16.951], "face": "(001)", "cells_in_the_ending": 1, "outer_planes_before_relaxing": "B, Mo at 0.7 Å, Mo at 2.5 Å", "on_the_relaxed_bare_face": "each element's outermost atom lies at a depth of 0.0 Å for B and 0.4 Å for Mo", "bare_work_function_eV": 4.67}, "film": {"formula": "Mo5Si3", "space_group": "I4/mcm", "lattice_lengths_A": [9.634, 9.634, 4.892], "face": "(100)", "cells_in_the_ending": 1, "outer_planes_before_relaxing": "Si₂, Mo₂ at 0.5 Å, Mo₂ at 1.0 Å, Si₂ at 1.6 Å", "on_the_relaxed_bare_face": "each element's outermost atom lies at a depth of 0.0 Å for Si and 0.7 Å for Mo", "note": "The lattice lengths are the unstrained crystal's, and the bare levels the strained film's.", "bare_work_function_eV": 4.6}, "fit": "2 cells of Mo₅Si₃(100) on 10 of MoB(001), with [010] along [3-10], in 97.0 Å² and 216 atoms; the film is strained by +2.2% and +0.7% in the plane and −0.8% along its normal", "values": {"work_of_separation_J_per_m2": 4.38, "shortest_distance_across_A": 1.98, "contact_potential_eV": -0.07}, "standard_errors": {"work_of_separation_J_per_m2": 0.04, "contact_potential_eV": 0.13, "shortest_distance_across_A": 0.08}, "definitions": {"work_of_separation_J_per_m2": "The energy to part the interface into two relaxed slabs, with the film still strained.", "shortest_distance_across_A": "The shortest distance between an atom of the substrate and one of the film.", "contact_potential_eV": "The film's work function less the substrate's, on the bare faces that join.", "standard_errors": "Rough allowances for tied endings, a field in a slab, charge in r²SCAN's bands or a semimetal's gap on the k-mesh. They aren't statistical, and leave out the method's own error."}, "search": ["the learned potential PET-MAD, with D3's dispersion, relaxed 72 placings of 3 pairs of endings, and has a work of separation of 4.64 J/m² for this one", "MoB ends, before relaxing and in one cell of its face, in B, Mo at 0.7 Å, Mo at 2.5 Å", "Mo₅Si₃ ends, before relaxing and in one cell of its face, in Si₂, Mo₂ at 0.5 Å, Mo₂ at 1.0 Å, Si₂ at 1.6 Å"], "other_endings": ["in the same DFT with Mo₅Si₃ ending in Mo₂, Mo₂Si₂ at 0.7 Å, Mo₂ at 1.5 Å, Si₂ at 2.4 Å, which ranks 0.04 J/m² behind: contact potential −0.34 eV and work of separation 4.31 J/m², with a bare work function of 4.33 eV for Mo₅Si₃ and Mo–B nearest across (its joined cell's furthest atom, of B, moved 0.44 Å)", "another pair of endings ties with the first, in this ranking or in the potential's alone, so its values could have come first"], "bonding": "shortest distance across 1.98 Å (Si–B, the film's atom first); contacts within 1.17 times their covalent radii and 0.7 Å of both atoms' shortest: Si–B 8.2 per nm² at 1.98–2.26 Å, Mo–B 16.5 per nm² at 2.29–2.65 Å, Si–Mo 6.2 per nm² at 2.38–2.65 Å, Mo–Mo 14.4 per nm² at 2.76–3.08 Å", "structure": {"cell_A": [[3.115, 9.345, 0.0], [-9.345, 3.115, 0.0], [0.0, 0.0, 40.32]], "symbols": "B Mo Mo B B Mo Mo B B Mo Mo B B Mo Mo B B Mo Mo B B Mo Mo B B Mo Mo B B Mo Mo B B Mo Mo B B Mo Mo B B Mo Mo B B Mo Mo B B Mo Mo B B Mo Mo B B Mo Mo B B Mo Mo B B Mo Mo B B Mo Mo B B Mo Mo B B Mo Mo B B Mo Mo B B Mo Mo B B Mo Mo B B Mo Mo B B Mo Mo B B Mo Mo B B Mo Mo B B Mo Mo B B Mo Mo B B Mo Mo B Mo Mo Mo Mo Si Si Mo Mo Si Si Mo Mo Mo Mo Si Si Mo Mo Mo Mo Si Si Mo Mo Si Si Mo Mo Mo Mo Si Si Mo Mo Mo Mo Si Si Mo Mo Si Si Mo Mo Mo Mo Si Si Mo Mo Mo Mo Si Si Mo Mo Si Si Mo Mo Mo Mo Si Si Mo Mo Mo Mo Si Si Mo Mo Si Si Mo Mo Mo Mo Si Si Mo Mo Mo Mo Si Si Mo Mo Si Si Mo Mo Mo Mo Si Si", "substrate_atoms": 120, "positions_from_the_learned_potential_A": [[-4.67, 3.12, 7.39], [-3.12, 4.67, 7.72], [-4.67, 3.11, 9.62], [-3.12, 4.67, 10.25], [-4.67, 4.67, 11.32], [-3.12, 6.23, 12.02], [-4.67, 4.67, 13.8], [-3.11, 6.23, 14.5], [-6.23, 4.67, 15.51], [-4.67, 6.23, 16.21], [-6.23, 4.67, 18.01], [-4.65, 6.16, 18.48], [-4.67, 6.23, 7.39], [-3.12, 7.79, 7.72], [-4.67, 6.23, 9.62], [-3.12, 7.79, 10.25], [-4.67, 7.79, 11.32], [-3.12, 9.35, 12.02], [-4.67, 7.8, 13.81], [-3.12, 9.34, 14.52], [-6.23, 7.78, 15.54], [-4.67, 9.34, 16.28], [-6.23, 7.79, 18.04], [-4.67, 9.34, 18.79], [-4.67, 9.35, 7.39], [-3.12, 10.9, 7.72], [-4.67, 9.34, 9.62], [-3.12, 10.9, 10.25], [-4.67, 10.9, 11.32], [-6.23, 3.12, 12.02], [-4.67, 10.89, 13.81], [-6.23, 3.11, 14.49], [-6.23, 10.9, 15.54], [-7.79, 3.11, 16.21], [-6.29, 10.9, 18.05], [-7.81, 3.18, 18.48], [-1.56, 3.12, 7.39], [-0.0, 4.67, 7.72], [-1.56, 3.11, 9.62], [-0.0, 4.67, 10.25], [-1.56, 4.67, 11.32], [-0.0, 6.23, 12.02], [-1.56, 4.68, 13.79], [0.0, 6.23, 14.5], [-3.11, 4.68, 15.53], [-1.54, 6.24, 16.23], [-3.08, 4.67, 18.01], [-1.54, 6.21, 18.69], [-1.56, 6.23, 7.39], [-0.0, 7.79, 7.72], [-1.56, 6.23, 9.62], [-0.0, 7.79, 10.25], [-1.56, 7.79, 11.32], [-0.0, 9.35, 12.02], [-1.56, 7.79, 13.8], [-0.01, 9.34, 14.5], [-3.12, 7.79, 15.54], [-1.56, 9.34, 16.24], [-3.06, 7.78, 18.05], [-1.66, 9.33, 18.71], [-1.56, 9.35, 7.39], [-3.12, 1.56, 7.72], [-1.56, 9.34, 9.62], [-3.12, 1.56, 10.25], [-1.56, 10.9, 11.32], [-3.12, 3.12, 12.02], [-1.57, 10.9, 13.8], [-3.12, 3.11, 14.48], [-3.12, 10.9, 15.54], [-4.67, 3.12, 16.22], [-3.12, 10.9, 18.05], [-4.65, 3.14, 18.7], [-7.79, 3.12, 7.39], [-6.23, 4.67, 7.72], [-7.79, 3.11, 9.62], [-6.23, 4.67, 10.25], [-7.79, 4.67, 11.32], [-6.23, 6.23, 12.02], [-7.79, 4.67, 13.8], [-6.23, 6.23, 14.49], [-0.01, 1.54, 15.53], [-7.79, 6.22, 16.21], [-0.04, 1.55, 18.01], [-7.81, 6.19, 18.69], [-7.79, 6.23, 7.39], [-6.23, 7.79, 7.72], [-7.79, 6.23, 9.62], [-6.23, 7.79, 10.25], [1.56, 4.67, 11.32], [-6.23, 9.35, 12.02], [-7.78, 7.79, 13.8], [-6.23, 9.34, 14.52], [0.01, 4.67, 15.5], [1.56, 6.23, 16.24], [0.03, 4.64, 17.95], [1.65, 6.24, 18.7], [1.56, 6.23, 7.39], [-6.23, 10.9, 7.72], [1.56, 6.23, 9.62], [-6.23, 10.9, 10.25], [1.56, 7.79, 11.32], [-0.0, 0.0, 12.02], [1.56, 7.78, 13.8], [3.11, 9.34, 14.5], [-0.0, 7.79, 15.53], [1.54, 9.33, 16.23], [0.0, 7.78, 18.09], [1.53, 9.35, 18.68], [1.56, 9.35, 7.39], [-0.0, 1.56, 7.72], [1.56, 9.34, 9.62], [-0.0, 1.56, 10.25], [-1.56, 1.56, 11.32], [-0.0, 3.12, 12.02], [-1.56, 1.55, 13.79], [0.0, 3.11, 14.48], [-3.12, 1.55, 15.5], [-1.56, 3.11, 16.2], [-3.15, 1.59, 17.95], [-1.56, 3.11, 18.59], [-6.55, 7.57, 32.93], [-2.78, 11.11, 32.93], [-8.57, 5.45, 32.33], [-6.23, 4.67, 32.33], [-7.01, 10.12, 32.66], [-4.67, 9.34, 32.66], [-5.14, 11.82, 31.8], [0.47, 5.31, 31.8], [-6.88, 6.61, 30.78], [-0.91, 1.17, 30.78], [-6.06, 9.07, 30.4], [1.39, 8.05, 30.4], [-4.82, 5.02, 29.83], [-7.64, 4.32, 29.83], [-4.03, 7.39, 29.33], [-5.31, 11.29, 29.33], [-5.76, 2.18, 28.41], [-6.7, 7.16, 28.41], [-4.67, 9.34, 27.71], [-7.01, 10.12, 27.72], [-6.23, 4.67, 27.71], [-8.57, 5.45, 27.71], [0.31, 4.81, 26.98], [-8.09, 2.96, 26.98], [1.72, 8.96, 26.11], [-6.38, 8.16, 26.11], [-0.63, 2.0, 25.56], [-7.15, 5.78, 25.56], [-5.6, 10.45, 25.08], [-3.74, 8.23, 25.09], [-7.9, 3.49, 24.56], [-4.56, 5.85, 24.56], [-6.53, 7.63, 23.68], [-2.81, 11.05, 23.67], [-8.57, 5.45, 22.98], [-6.23, 4.67, 22.91], [2.34, 7.01, 22.96], [-4.67, 9.34, 22.91], [-5.16, 11.81, 22.27], [0.49, 5.31, 22.28], [-6.89, 6.74, 21.26], [-0.87, 1.05, 21.26], [-6.14, 9.12, 20.66], [1.47, 8.01, 20.68], [-4.81, 4.83, 20.37], [-7.65, 4.51, 20.37], [-4.51, 7.43, 19.98], [-4.84, 11.26, 19.98], [-1.88, 6.02, 32.93], [1.9, 9.55, 32.93], [-3.89, 3.89, 32.33], [-1.55, 3.11, 32.33], [-2.33, 8.56, 32.66], [0.0, 7.78, 32.66], [-0.47, 10.26, 31.8], [-4.2, 6.87, 31.8], [-2.21, 5.06, 30.78], [-5.58, 2.72, 30.78], [-1.39, 7.51, 30.4], [-3.28, 9.61, 30.4], [-0.14, 3.46, 29.83], [-2.97, 2.76, 29.83], [0.65, 5.83, 29.33], [-0.64, 9.74, 29.33], [-1.09, 0.62, 28.41], [-2.03, 5.6, 28.41], [0.0, 7.79, 27.71], [-2.33, 8.56, 27.72], [-1.56, 3.11, 27.71], [-3.89, 3.89, 27.71], [-4.36, 6.37, 26.98], [-3.42, 1.41, 26.98], [-2.95, 10.52, 26.11], [-1.71, 6.61, 26.11], [-5.3, 3.56, 25.56], [-2.48, 4.22, 25.56], [-0.92, 8.89, 25.08], [0.93, 6.68, 25.09], [-3.23, 1.93, 24.56], [0.12, 4.29, 24.57], [-1.86, 6.07, 23.68], [1.86, 9.49, 23.68], [-3.89, 3.89, 22.98], [-1.56, 3.11, 22.94], [-2.33, 8.57, 22.96], [0.0, 7.79, 22.92], [-0.48, 10.27, 22.28], [-4.17, 6.87, 22.27], [-2.24, 5.17, 21.26], [-5.56, 2.59, 21.25], [-1.46, 7.56, 20.68], [-3.2, 9.56, 20.66], [-0.16, 3.31, 20.38], [-2.95, 2.91, 20.38], [0.14, 5.86, 19.99], [-0.13, 9.71, 19.99]], "relaxed_positions_A": [[-4.67, 3.12, 7.39], [-3.12, 4.67, 7.72], [-4.67, 3.11, 9.62], [-3.12, 4.67, 10.25], [-4.67, 4.67, 11.32], [-3.12, 6.23, 12.02], [-4.67, 4.68, 13.81], [-3.11, 6.24, 14.51], [-6.23, 4.67, 15.53], [-4.67, 6.24, 16.24], [-6.23, 4.67, 18.06], [-4.64, 6.17, 18.51], [-4.67, 6.23, 7.39], [-3.12, 7.79, 7.72], [-4.67, 6.23, 9.62], [-3.12, 7.79, 10.25], [-4.67, 7.79, 11.32], [-3.12, 9.35, 12.02], [-4.68, 7.8, 13.82], [-3.12, 9.35, 14.53], [-6.23, 7.79, 15.54], [-4.67, 9.35, 16.28], [-6.22, 7.78, 18.08], [-4.67, 9.35, 18.85], [-4.67, 9.35, 7.39], [-3.12, 10.9, 7.72], [-4.67, 9.34, 9.62], [-3.12, 10.9, 10.25], [-4.67, 10.9, 11.32], [-6.23, 3.12, 12.02], [-4.67, 10.9, 13.82], [-6.23, 3.12, 14.51], [-6.23, 10.9, 15.54], [-7.79, 3.11, 16.24], [-6.29, 10.89, 18.06], [-7.82, 3.18, 18.51], [-1.56, 3.12, 7.39], [-0.0, 4.67, 7.72], [-1.56, 3.11, 9.62], [-0.0, 4.67, 10.25], [-1.56, 4.67, 11.32], [-0.0, 6.23, 12.02], [-1.56, 4.68, 13.8], [0.0, 6.23, 14.51], [-3.11, 4.68, 15.53], [-1.55, 6.24, 16.24], [-3.09, 4.67, 18.02], [-1.54, 6.23, 18.7], [-1.56, 6.23, 7.39], [-0.0, 7.79, 7.72], [-1.56, 6.23, 9.62], [-0.0, 7.79, 10.25], [-1.56, 7.79, 11.32], [-0.0, 9.35, 12.02], [-1.56, 7.79, 13.81], [-0.0, 9.34, 14.51], [-3.12, 7.79, 15.54], [-1.56, 9.35, 16.26], [-3.06, 7.8, 18.06], [-1.64, 9.35, 18.73], [-1.56, 9.35, 7.39], [-3.12, 1.56, 7.72], [-1.56, 9.34, 9.62], [-3.12, 1.56, 10.25], [-1.56, 10.9, 11.32], [-3.12, 3.12, 12.02], [-1.56, 10.9, 13.81], [-3.12, 3.12, 14.5], [-3.12, 10.91, 15.54], [-4.68, 3.13, 16.25], [-3.12, 10.92, 18.08], [-4.63, 3.14, 18.7], [-7.79, 3.12, 7.39], [-6.23, 4.67, 7.72], [-7.79, 3.11, 9.62], [-6.23, 4.67, 10.25], [-7.79, 4.67, 11.32], [-6.23, 6.23, 12.02], [-7.79, 4.67, 13.81], [-6.23, 6.23, 14.51], [-0.01, 1.55, 15.53], [-7.79, 6.22, 16.25], [-0.03, 1.56, 18.02], [-7.83, 6.21, 18.7], [-7.79, 6.23, 7.39], [-6.23, 7.79, 7.72], [-7.79, 6.23, 9.62], [-6.23, 7.79, 10.25], [1.56, 4.67, 11.32], [-6.23, 9.35, 12.02], [-7.78, 7.79, 13.81], [-6.23, 9.35, 14.53], [0.0, 4.67, 15.51], [1.55, 6.23, 16.26], [0.02, 4.65, 17.97], [1.64, 6.23, 18.73], [1.56, 6.23, 7.39], [-6.23, 10.9, 7.72], [1.56, 6.23, 9.62], [-6.23, 10.9, 10.25], [1.56, 7.79, 11.32], [-0.0, 0.0, 12.02], [1.56, 7.78, 13.81], [3.11, 9.34, 14.51], [-0.0, 7.79, 15.54], [1.55, 9.33, 16.24], [-0.0, 7.79, 18.1], [1.54, 9.34, 18.7], [1.56, 9.35, 7.39], [-0.0, 1.56, 7.72], [1.56, 9.34, 9.62], [-0.0, 1.56, 10.25], [-1.56, 1.56, 11.32], [-0.0, 3.12, 12.02], [-1.56, 1.56, 13.8], [0.0, 3.11, 14.5], [-3.12, 1.56, 15.51], [-1.56, 3.12, 16.23], [-3.14, 1.58, 17.97], [-1.56, 3.12, 18.63], [-6.56, 7.58, 33.0], [-2.78, 11.11, 33.0], [-8.57, 5.45, 32.39], [-6.23, 4.67, 32.39], [-7.01, 10.12, 32.72], [-4.67, 9.35, 32.72], [-5.14, 11.82, 31.86], [0.47, 5.31, 31.86], [-6.88, 6.62, 30.85], [-0.91, 1.17, 30.85], [-6.06, 9.07, 30.46], [1.39, 8.06, 30.47], [-4.82, 5.02, 29.89], [-7.65, 4.32, 29.89], [-4.03, 7.39, 29.39], [-5.31, 11.3, 29.4], [-5.76, 2.18, 28.47], [-6.7, 7.16, 28.47], [-4.67, 9.35, 27.77], [-7.01, 10.13, 27.78], [-6.23, 4.67, 27.78], [-8.57, 5.45, 27.77], [0.31, 4.82, 27.05], [-8.09, 2.97, 27.05], [1.72, 8.97, 26.18], [-6.39, 8.17, 26.18], [-0.63, 2.0, 25.62], [-7.16, 5.78, 25.62], [-5.6, 10.45, 25.15], [-3.75, 8.24, 25.15], [-7.91, 3.5, 24.61], [-4.55, 5.85, 24.61], [-6.53, 7.66, 23.74], [-2.81, 11.03, 23.73], [-8.56, 5.46, 23.03], [-6.23, 4.67, 22.98], [2.33, 7.01, 22.99], [-4.67, 9.34, 22.96], [-5.16, 11.82, 22.32], [0.44, 5.32, 22.32], [-6.88, 6.73, 21.35], [-0.89, 1.06, 21.35], [-6.12, 9.09, 20.76], [1.46, 7.99, 20.7], [-4.79, 4.82, 20.4], [-7.67, 4.52, 20.4], [-4.46, 7.43, 20.02], [-4.89, 11.26, 20.02], [-1.88, 6.02, 33.0], [1.89, 9.55, 33.0], [-3.9, 3.89, 32.39], [-1.56, 3.11, 32.39], [-2.34, 8.56, 32.72], [0.0, 7.79, 32.72], [-0.47, 10.26, 31.86], [-4.2, 6.87, 31.86], [-2.21, 5.06, 30.85], [-5.58, 2.73, 30.85], [-1.39, 7.51, 30.46], [-3.28, 9.62, 30.47], [-0.15, 3.47, 29.89], [-2.97, 2.77, 29.89], [0.64, 5.84, 29.39], [-0.64, 9.74, 29.4], [-1.09, 0.62, 28.47], [-2.03, 5.6, 28.47], [0.0, 7.79, 27.77], [-2.34, 8.57, 27.78], [-1.56, 3.11, 27.78], [-3.9, 3.89, 27.77], [-4.37, 6.38, 27.05], [-3.42, 1.41, 27.05], [-2.95, 10.52, 26.18], [-1.71, 6.61, 26.18], [-5.31, 3.56, 25.62], [-2.48, 4.22, 25.62], [-0.93, 8.9, 25.15], [0.93, 6.68, 25.15], [-3.26, 1.94, 24.61], [0.14, 4.29, 24.61], [-1.86, 6.09, 23.74], [1.86, 9.48, 23.74], [-3.9, 3.88, 23.03], [-1.56, 3.12, 23.02], [-2.33, 8.57, 22.99], [-0.0, 7.79, 22.96], [-0.44, 10.26, 22.32], [-4.19, 6.87, 22.32], [-2.22, 5.17, 21.35], [-5.59, 2.62, 21.35], [-1.46, 7.59, 20.7], [-3.22, 9.6, 20.76], [-0.16, 3.3, 20.43], [-2.96, 2.93, 20.43], [0.13, 5.86, 20.02], [-0.13, 9.72, 20.02]], "largest_force_eV_per_A": 0.05}, "run_times": ["structure search with the learned potential PET-MAD and D3 (216 atoms): 533 s on 16 vCPUs (AMD EPYC).", "r²SCAN+rVV10 relaxation of a slab in our DFT code, 5 runs (96 to 216 atoms): 106 to 1,121 s each on 16 vCPUs (Intel Xeon).", "r²SCAN+rVV10 single point of a slab in our DFT code, 2 runs (216 atoms): 365 to 420 s each on 60 vCPUs (Intel Xeon).", "r²SCAN+rVV10 single point of a slab in our DFT code, 3 runs (96 to 120 atoms): 65 to 139 s each on 16 vCPUs (AMD EPYC, Intel Xeon)."]}